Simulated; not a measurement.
{"formula": "Ca5Ni4", "space_group": "C2/m", "property": "relaxed structure and formation energy", "method": {"name": "r²SCAN", "program": "dft", "known_error": "On alloys and other crystals with few anions or none in our tests, it missed measured formation enthalpies by 0.05 eV per atom and volumes by 1.5% on average. Its competing phases and elements may have used any of our builds. Put on one zero, their energies agreed within 0.13 meV per atom in nine of ten, but about one magnetic run in fifty ended in another state."}, "notes": ["A learned potential took the relaxation's first steps, and DFT finished it. No distortion of lower symmetry was looked for, except any that an order of spins or orbitals brings, so the crystal may be unstable against one.", "The hull is built from a list of measured and predicted phases of these elements, in the same method. Most of those were relaxed by a learned potential and then loosely by DFT, which in a few left the potential's cell as it was.", "In our tests the cohesive energies of 22 transition metals missed by 0.4 eV per atom on average, and a compound carries its elements' errors in proportion.", "The states at the Fermi level are averaged over about 0.1 eV.", "A label such as Ca1 counts that element's sites, in the structure's order.", "The formation energy is relative to fcc Ca and ferromagnetic fcc Ni.", "Our list of phases has no other structure of this formula, so none was compared."], "values": {"formation_energy_eV_per_atom": -0.032, "energy_above_hull_meV_per_atom": 76, "cohesive_energy_eV_per_atom": 3.26, "band_gap_eV": 0.0, "states_at_fermi_level_per_eV_per_atom": 0.48, "unenhanced_sommerfeld_coefficient_mJ_per_K2_per_mol_of_atoms": 1.14, "density_g_per_cm3": 3.5, "volume_Å3_per_atom": 22.92, "magnetic_order": "none", "dimensions_of_bonding": 3, "is_polar": false, "nearest_neighbours_Å": {"Ni–Ni": 2.27, "Ca–Ni": 2.83}, "neighbours": {"Ca1": "4 Ni at 2.83 Å and 8 Ca (4 at 3.47, 2 at 3.54 and 2 at 3.63 Å)", "Ca2": "7 Ni at 2.91 to 3.36 Å and 8 Ca at 3.56 to 3.85 Å", "Ca3": "6 Ni at 2.95 to 3.39 Å and 7 Ca at 3.47 to 3.85 Å", "Ni1": "2 Ni at 2.27 and 2.28 Å (125° apart) and 7 Ca at 2.91 to 3.36 Å", "Ni2": "1 Ni at 2.27 Å and 8 Ca at 2.83 to 3.39 Å"}, "lowest_mixture_of_other_formulas": [{"formula": "Ca6Ni5", "space_group": "P-1", "share_of_atoms": 0.611, "formation_energy_eV_per_atom": -0.109, "structure_is_from": "our own calculations"}, {"formula": "Ca4Ni3", "space_group": "C2/m", "share_of_atoms": 0.389, "formation_energy_eV_per_atom": -0.106, "structure_is_from": "our own calculations"}], "energy_above_that_mixture_meV_per_atom": 76}, "structure": {"cell": {"a": 10.719, "b": 4.222, "c": 9.728, "beta": 110.44}, "sites": [["Ca", "2a", 0, 0, 0], ["Ca", "4i", 0.1092, 0, 0.398], ["Ca", "4i", 0.2359, 0, 0.8203], ["Ni", "4i", 0.4186, 0, 0.387], ["Ni", "4i", 0.4534, 0, 0.1702]], "relaxed_in": "r²SCAN", "before_relaxation": {"source": "a calculated one from the Alexandria database", "space_group": "C2/m", "cell": {"a": 10.729, "b": 4.235, "c": 9.803, "beta": 110.4}, "sites": [["Ca", "2a", 0, 0, 0], ["Ca", "4i", 0.1089, 0, 0.3971], ["Ca", "4i", 0.2369, 0, 0.8205], ["Ni", "4i", 0.4145, 0, 0.3867], ["Ni", "4i", 0.453, 0, 0.1683]]}}, "notes_on_the_results": {"notes": ["The relaxed crystal is itself among the listed phases, one from Alexandria.", "No lower state came from starting with parallel or opposed spins."]}, "run_times": {"relaxation_and_ground_state": ["The learned potential PET-OMat, first guess at the structure, which DFT may not use (9 atoms): 9 s on 4 vCPUs (Intel Xeon).", "r²SCAN single point, 3 runs (9 atoms): from 11 s (180 k-points, light settings) to 15 s (48 k-points, spin-polarised) on 4 vCPUs (AMD EPYC), summing to 37 s.", "r²SCAN single point, 9 runs: from 10 s (9 atoms, 180 k-points, spin-polarised, light settings) to 25 s (18 atoms, 96 k-points, spin-polarised, light settings) on 16 vCPUs (AMD EPYC), summing to 2.2 min.", "r²SCAN relaxation, 2 runs (9 atoms, 5 steps): 13 s (200 k-points) and 20 s (480 k-points) on 16 vCPUs (AMD EPYC).", "r²SCAN single point with band energies (9 atoms, 240 k-points, bands at 282 k-points): 17 s on 16 vCPUs (AMD EPYC).", "Together these used 51 vCPU-minutes."]}}